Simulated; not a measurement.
{"formula": "Pb4Ti3TeO13", "space_group": "R3m", "property": "spin–orbit splittings at the band edges", "method": {"name": "r²SCAN with spin–orbit coupling", "program": "dft", "known_error": "In our tests on 11 semiconductors with no atom heavier than tellurium, r²SCAN's split-off energies were typically 5% under the measured ones (in Carrier and Wei, arXiv:cond-mat/0403409), while its gaps are usually too narrow, and its spin splittings have had only one test against measurement (Sakano et al., arXiv:1205.3005)."}, "notes": ["The bands, and so the gap, were made self-consistent with spin–orbit coupling, with no atom moved.", "Coordinates of k are in the reciprocal axes of the conventional cell.", "The remaining notes are on the crystal's structure and ground state.", "The gap in r²SCAN is typically 20 to 30% too narrow, by our tests.", "With spin–orbit coupling a gap in r²SCAN is usually too narrow, so it needn't be nearer the real one than the gap without."], "values": {"r²SCAN_gap_without_the_coupling_eV": 1.83, "r²SCAN_gap_with_the_coupling_eV": 1.7, "valence_top_at": "zone-boundary point k = (0, 0, 1.5)", "conduction_bottom_at": "Γ", "valence_spin_splitting_meV": 0, "valence_spin_splitting_coefficient_α_eV_Å": "under 0.05", "conduction_spin_splitting_meV": 0, "conduction_spin_splitting_coefficient_α_eV_Å": 0.09}, "structure": {"cell": {"a": 7.309, "c": 18.027}, "sites": [["Pb", "3a", 0, 0, 0], ["Pb", "9b", 0.1625, 0.8375, 0.8339], ["Ti", "9b", 0.1649, 0.8351, 0.3371], ["Te", "3a", 0, 0, 0.5045], ["O", "3a", 0, 0, 0.128], ["O", "9b", 0.1253, 0.8747, 0.4449], ["O", "9b", 0.1292, 0.8708, 0.6962], ["O", "9b", 0.2062, 0.7938, 0.2293], ["O", "9b", 0.2084, 0.7916, 0.9821]], "relaxed_in": "r²SCAN", "starting_structure": "a calculated one from the Materials Project"}, "ground_state": {"method": "r²SCAN", "program": "dft", "energy_above_hull_meV_per_atom": 0, "magnetic_order": "none"}, "notes_on_the_results": {"notes": ["Without the coupling, neither edge is a threefold level that lies clear of the other bands, so no split-off energy is given.", "Spins at the valence edge: the band's two branches lie within 1 meV of each other. Near the zone-boundary point k = (0, 0, 1.5) they have no splitting that is linear in k, or one with a coefficient under 0.05 eV Å. The fit gives about 0.020, which is too small to be resolved here.", "Spins at the conduction edge: the band's two branches lie within 1 meV of each other. Near Γ they part by 2αk, with a linear coefficient α of 0.09 eV Å across [0 0 1] and next to nothing along it. The spins circle round the point at right angles to k, in Rashba's pattern. Their component along any one axis makes up at most 50% of their squared length, with each direction of k weighted by its splitting squared. Rashba's pattern makes up 100% of the spins' squared length, with the same weights."]}, "run_times": {"this_property": ["r²SCAN+SOC single point with band energies (21 atoms, 50 k-points, with a search for the band edges over many further k-points): 75 s on 16 vCPUs (Intel Xeon)."]}}